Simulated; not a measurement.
{"formula": "InIrF6", "space_group": "C2/m", "property": "refractive index and optical absorption", "method": {"name": "r²SCAN with spin–orbit coupling, by independent particles, with the shift that would give HSE06's gap without the coupling, and without excitons, local fields or phonons", "program": "dft", "known_error": "In our tests it missed 15 measured gaps of compounds of Tl, Pb or Bi by 0.4 eV on average, mostly too low, and eight refractive indices were 4% too high."}, "notes": ["Each transition is smeared by 0.1 eV, which limits how well an onset is placed.", "Local fields would lower the index and the absorption most for light polarised perpendicular to its layers. In our tests on four layered semiconductors, that index less the one within the layers was 0.2 to 0.6 too high, so a large birefringence may be half the real one, and a small one many times too small or of the wrong sign.", "If this gap lies between the filled and the empty d levels of Ir, excitations within that shell can absorb light far below it.", "The onsets share the error of HSE06's gap. We have no test on such crystals, and in our tests on nine compounds of Pd, Pt or Ir without moments, none an oxide, fluoride or chloride, HSE06 missed the measured gap by 0.3 eV on average, either way.", "The remaining notes are on the crystal's structure and ground state.", "In our tests on compounds of Rh, Ir, Pd, Pt or Au with oxygen or a halogen, the gap in r²SCAN+rVV10 was typically 30 to 50% narrower than HSE06's, which may itself be too wide.", "With spin–orbit coupling a gap in r²SCAN+rVV10 is usually too narrow, so it needn't be nearer the real one than the gap without."], "values": {"refractive_index_at_long_wavelengths": 1.66, "electronic_permittivity": 2.77, "refractive_index_at_589_nm": 1.69, "refractive_index_at_589_nm_by_polarisation": {"along b": 1.61, "at 37° from a": 1.68, "at 49° from c": 1.78}, "birefringence_at_long_wavelengths": 0.144, "birefringence_at_589_nm": 0.168, "abbe_number": 32, "onset_of_direct_absorption_at_1_per_μm_eV": 3.49, "onset_above_band_gap_eV": 0.2, "onset_of_direct_absorption_at_10_per_μm_eV": 4.58, "direct_absorption_at_589_nm_per_μm": 0, "efficiency_of_an_ideal_solar_cell_0.5_μm_thick_by_direct_absorption_percent": 1.4}, "structure": {"cell": {"a": 5.175, "b": 8.023, "c": 5.163, "beta": 102.35}, "sites": [["In", "2a", 0, 0, 0], ["Ir", "2d", 0, 0.5, 0.5], ["F", "4i", 0.2193, 0, 0.7115], ["F", "8j", 0.2213, 0.3426, 0.7598]], "relaxed_in": "r²SCAN+rVV10", "starting_structure": "a calculated one from the Alexandria database"}, "ground_state": {"method": "r²SCAN+rVV10", "program": "dft", "energy_above_hull_meV_per_atom": 77, "magnetic_order": "none"}, "notes_on_the_results": {"notes": ["Every transition is moved up by 1.41 eV, which without the coupling would make the least direct gap 3.56 eV, as in HSE06. The coupling narrows r²SCAN's least direct gap by 0.24 eV, to 1.91 eV, which the shift makes 3.32 eV. It narrows r²SCAN's band gap by 0.26 eV, and the same change turns the 3.56 eV in HSE06 into 3.29 eV.", "Some polarisation reaches 1 per μm at 3.45 eV, and at 4.05 eV all of them do, a spread of 0.60 eV. The first polarisation lies at 48° from c and the last along b, 90° apart.", "Up to 10 eV, the mean ε₂, smoothed by 0.1 eV, has peaks of 0.85 at 4.7 eV and 4.1 at 9.3 eV.", "Without the coupling, by the same functional and shift, absorption would reach 1 per μm at 3.92 eV, which is 0.36 eV above its band gap of 3.56 eV; the spread between polarisations would be 0.24 eV; the index at 589 nm would be 1.69; the Abbe number would be 34.5; a film's efficiency would be 0.2%."]}, "run_times": {"this_property": ["r²SCAN single point, 2 runs (8 atoms): 6 s (96 k-points) and 9 s (392 k-points) on 4 vCPUs (AMD EPYC).", "r²SCAN single point with band energies, 2 runs (8 atoms, 96 k-points): 5 s (bands at 5 k-points) and 9 s (bands at 150 k-points) on 4 vCPUs (AMD EPYC).", "HSE06 single point with band energies (8 atoms, 100 k-points, bands at 5 k-points): 10 s on 16 vCPUs (AMD EPYC).", "r²SCAN+SOC single point with band energies (8 atoms, 96 k-points, with a search for the band edges over many further k-points): 7 s on 16 vCPUs (AMD EPYC).", "r²SCAN+SOC single point with independent-particle optics (8 atoms, 216 k-points, 5,832-point k-mesh for the optics, 130 bands): 5.6 min on 16 vCPUs (AMD EPYC).", "r²SCAN single point with independent-particle optics (8 atoms, 216 k-points, 5,832-point k-mesh for the optics, 65 bands): 39 s on 16 vCPUs (AMD EPYC).", "r²SCAN single point with independent-particle optics (8 atoms, 180 k-points, 45-point k-mesh for the optics, 65 bands, k·p interpolation between the k-points): 22 s on 4 vCPUs (AMD EPYC).", "Together these used 1.8 vCPU-hours."]}}